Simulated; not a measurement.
{"formula": "BiSeI", "space_group": "Pnma", "property": "relaxed structure and ground state", "method": {"name": "PBE0", "program": "dft", "in_general": "The crystal is relaxed with density functional theory in a plane-wave PAW code, using PBE0, a hybrid functional with a quarter of exact exchange, with spin. DFT starts from a learned potential's guess (PET-MAD or PET-OMat) where that lies near the starting structure, and from the starting structure too where the guess goes far. A few collinear magnetic orders are tried wherever a moment survives, and the relaxation keeps the starting symmetry unless such an order lowers it. All this is at 0 K, for perfectly ordered crystals, without zero-point energy, spin–orbit coupling, a Hubbard U or long-range dispersion forces. Here r²SCAN relaxes each crystal first and searches its magnetic orders. PBE0 then relaxes it again on a coarser k-mesh, and its energy is corrected to the usual mesh by the change that r²SCAN shows between the two. In HSE06, where we tested it, that leaves an error of about 2 meV per atom in an insulator, and up to 20 in a metal. Where both functionals give a crystal no moments and a gap of over 0.15 eV, and r²SCAN shows that the coarser mesh displaces its structure, that is corrected in the same way.", "caveats": ["Spin–orbit coupling, which is left out, may narrow this gap. In our tests on 266 insulators with bismuth, pooled over methods from PBE and r²SCAN to hybrids and G₀W₀, it took 0.45 eV off the gap in the median, and up to 1.7."]}, "structure": {"cell": {"a": 8.802, "b": 4.227, "c": 11.69}, "sites": [["Bi", "4c", 0.1069, 0.25, 0.1243], ["Se", "4c", 0.3251, 0.25, 0.4671], ["I", "4c", 0.0364, 0.25, 0.6985]], "relaxed_in": "PBE0", "starting_structure": "a measured one from the Crystallography Open Database", "before_relaxation": {"space_group": "Pnma", "cell": {"a": 8.697, "b": 4.221, "c": 10.574}, "sites": [["Bi", "4c", 0.1285, 0.25, 0.1275], ["Se", "4c", 0.3306, 0.25, 0.4485], ["I", "4c", 0.0149, 0.25, 0.6718]]}}, "values": {"volume_Å3_per_atom": 36.25, "density_g_per_cm3": 6.34, "formation_energy_eV_per_atom": -0.462, "band_gap_eV": 2.89, "least_direct_gap_eV": 2.93, "magnetic_order": "none"}, "measured": ["Measured at an unlisted temperature: a = 8.697 Å, b = 4.221 Å and c = 10.574 Å (Braun and DiSalvo, Acta Crystallographica C, 2000; COD 2010577). The relaxed volume is 12.1% larger. In the measured cell, the relaxed fractional coordinates put every atom within 0.34 Å of its measured place."], "notes_on_the_results": {"notes": ["Relaxed BiSeI: space group Pnma, 12 atoms in the primitive cell, 36.25 Å³ per atom, 6.34 g/cm³", "Neighbours: Bi has 3 Se (1 at 2.70 and 2 at 2.86 Å) and 2 I at 3.22 Å. Se has 3 Bi (1 at 2.70 and 2 at 2.86 Å). I has 2 Bi at 3.22 Å (82° apart).", "The strongest bonds, judged by their lengths, form chains, and the shortest contact between those is Se–I at 3.71 Å.", "Formation energy: −0.462 eV per atom, from rhombohedral Bi (space group R-3m), trigonal Se (space group P3_121) and solid I₂ (space group Cmce).", "Magnetism: no moments.", "r²SCAN had relaxed the crystal to 35.09 Å³ per atom.", "Band gap (PBE0): 2.89 eV, indirect, from a point near k = (0, 0, 0.33) to a point near k = (0.25, 0, 0.33). At their nearest, the two edges' k-points lie 0.18 Å⁻¹ apart. The least direct gap is 2.93 eV, at a point near k = (0.25, 0, 0.33). Spin–orbit coupling, which is left out, may narrow this gap. In our tests on 266 insulators with bismuth, pooled over methods from PBE and r²SCAN to hybrids and G₀W₀, it took 0.45 eV off the gap in the median, and up to 1.7. On this structure r²SCAN's gap is 1.93 eV, and its least direct gap is 1.96 eV. Here k is in the reciprocal axes of the conventional cell."]}, "run_times": {"this_calculation": ["r²SCAN single point, 3 runs (12 atoms): from 10 s (20 k-points) to 32 s (30 k-points, spin-polarised) on 4 vCPUs (AMD EPYC), summing to 57 s.", "r²SCAN relaxation (12 atoms, 30 k-points, 8 steps): 33 s on 4 vCPUs (AMD EPYC).", "r²SCAN relaxation (12 atoms, 108 k-points, 2 steps): 7 s on 16 vCPUs (AMD EPYC).", "PBE0 relaxation (12 atoms, 20 k-points, 9 steps): 2.9 min on 16 vCPUs (AMD EPYC).", "r²SCAN single point with band energies (12 atoms, 30 k-points, bands at 56 k-points): 8 s on 16 vCPUs (AMD EPYC).", "r²SCAN single point with band energies, 2 runs (12 atoms, 30 k-points): 14 s (bands at 27 k-points) and 26 s (bands at 8 k-points) on 4 vCPUs (AMD EPYC).", "PBE0 single point with band energies (12 atoms, 30 k-points, bands at 3 k-points): 60 s on 16 vCPUs (AMD EPYC).", "Together these used 75 vCPU-minutes."]}}